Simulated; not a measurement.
{"formula": "RbK2VF6", "space_group": "P2_1/c", "property": "band gap", "method": {"name": "HSE06, without phonons or spin–orbit coupling", "program": "dft", "known_error": "In our tests on 44 magnetic insulators of 3d metals, HSE06 missed the measured gap, mostly an edge of absorption, by 0.7 eV on average, and was usually too wide."}, "notes": ["Excitations within a partly filled d shell can absorb light far below this gap.", "Coordinates of k are in the reciprocal axes of the conventional cell.", "The remaining notes are on the crystal's structure and ground state.", "r²SCAN+U can choose the wrong magnetic order, or give one to a crystal that really has none."], "caution": "The crystal's structure or ground state is in some doubt; see the notes after the results.", "values": {"band_gap_eV": 3.75, "gap_type": "direct", "valence_top_at": "zone-boundary point k = (0.5, 0.5, −0.5)", "conduction_bottom_at": "zone-boundary point k = (0.5, 0.5, −0.5)", "least_direct_gap_eV": 3.75, "sizes_of_the_largest_moments_within_atomic_spheres_μB": {"V": 1.55}}, "structure": {"cell": {"a": 6.131, "b": 6.494, "c": 10.584, "beta": 124.48}, "sites": [["Rb", "2a", 0, 0, 0], ["K", "4e", 0.2239, 0.0553, 0.7432], ["V", "2d", 0.5, 0, 0.5], ["F", "4e", 0.198, 0.1624, 0.4569], ["F", "4e", 0.2724, 0.7446, 0.9207], ["F", "4e", 0.4113, 0.0657, 0.2961]], "relaxed_in": "r²SCAN+U (U = 1 eV on V)", "starting_structure": "a calculated one from the Alexandria database"}, "ground_state": {"method": "r²SCAN+U", "program": "dft", "energy_above_hull_meV_per_atom": 23, "band_gap_eV": 1.92, "magnetic_order": "ferromagnetic", "kind_of_order_is_decided_in_this_method": false}, "notes_on_the_results": {"notes": ["Both edges belong to the majority spin.", "The valence bands are as high at the zone-boundary point k = (0.5, 0, 0), to within 0.01 eV.", "The remaining notes are on the crystal's structure and ground state.", "The magnetic order is undecided, since the lowest states are too close to rank with confidence."]}, "run_times": {"this_property": ["HSE06 single point with band energies (20 atoms, 24 k-points, bands at 5 k-points, spin-polarised): 66 s on 16 vCPUs (Intel Xeon)."]}}